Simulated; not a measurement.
{"formula": "ScWN3", "space_group": "R3c", "property": "point defect", "of": {"defect": "interstitial H"}, "method": {"name": "r²SCAN supercell at one k-point, searched from several starting structures in PBEsol, corrected for its size, and set against HSE06's band edges", "program": "VASP 6.6.1, with our DFT code for the band edges and the permittivity, and pydefect 0.10.1 for the correction", "known_error": "Hydrogen's levels were 0.07 eV from measured ones on average in eight semiconductors; formation energies were 0.5 eV off for Schottky and Frenkel pairs, nearly all in halides, and a like calculation of neutral oxygen vacancies was 0.8 eV off."}, "notes": ["Charges from +1 to −1 were calculated, in a supercell of 80 atoms whose images lie 10.6 Å apart. There, at one mean-value k-point, away from Γ, VASP relaxed ten defect structures with PBEsol, and then, with r²SCAN, the best at each charge that the defect held. A relaxation stops, often at its first step in the second functional, once it is predicted to gain under 4 meV more in the first or 8 meV in the second, and that gain is counted. One that runs out of steps may have up to 50 meV left. The size correction (after Kumagai and Oba) uses a static permittivity of 23 to 90 by axis.", "Only its likeliest places were calculated, so a lower one may have been missed. Only the nearest neighbours are listed, so longer bonds may be left out. HSE06 often makes so wide a gap too narrow, by a few tenths of an eV or, in the widest, by over 2 eV, so levels may lie further from one edge or both than is given, and one just inside the true gap may be missed. The edges' error also passes into the formation energies of charged states, and of those with a shallow or localised carrier.", "The remaining notes are on the crystal's structure and ground state.", "The gap in r²SCAN is typically 20 to 30% too narrow, by our tests.", "With spin–orbit coupling a gap in r²SCAN is usually too narrow, so it needn't be nearer the real one than the gap without."], "structure": {"cell": {"a": 5.318, "c": 14.16}, "sites": [["Sc", "6a", 0, 0, 0], ["W", "6a", 0, 0, 0.2207], ["N", "18b", 0.0545, 0.3402, 0.2782]], "relaxed_in": "r²SCAN", "starting_structure": "a calculated one from the Alexandria database"}, "values": {"host_band_gap_eV": 2.44, "stable_charges": [1, 0], "transition_levels": [{"charges": "+1/0", "above_valence_band_eV": 2.44, "below_conduction_band_eV": 0.0, "kind": "shallow donor"}], "formation_energy_with_fermi_level_at_valence_band_top_eV": {"+1": -1.15, "0": 1.28, "-1": 4.2}, "formation_energy_with_fermi_level_in_mid_gap_eV": 0.07, "growth_for_these_energies": {"favours_the_defect": "most", "chemical_potentials_from_elements_at_0_K_eV": {"H": -0.71}, "in_equilibrium_with": ["H₂ gas at 1000 K and 1 bar"]}}, "ground_state": {"method": "r²SCAN", "program": "our DFT code", "energy_above_hull_meV_per_atom": 49, "magnetic_order": "none"}, "notes_on_the_results": {"notes": ["Aligned by the mean electrostatic potential, HSE06's valence-band top lies 0.42 eV below r²SCAN's, and its conduction-band bottom 0.27 eV above r²SCAN's, whose gap is 1.75 eV with the supercell's settings. These values leave out spin–orbit coupling, which narrows the ground state's gap by 0.11 eV. Unless it is said below, a deep level stays put while those edges move, so its depth changes by that edge's shift.", "The level (+1/0) is shallow: no deeper state of its electron was found by a search that began in PBEsol, and a hydrogen-like model with a calculated band mass of 0.6 free-electron masses binds it by under 0.01 eV. No negative state was found to be stable in the gap (though the crossing (+1/−1) lies only 0.24 eV inside the conduction band).", "At a charge of +1, it has 1 N at 1.05 Å.", "At a charge of −1 it or the atoms near it can rearrange, but the best such structure that was found misses being stable by 0.48 eV where it comes nearest: it has 1 W at 1.67 Å and 1 Sc at 2.05 Å.", "H₂ is taken as no richer than at 1000 K and 1 bar, and all else is at 0 K. With the Fermi level less than 1.15 eV above the valence-band top its energy is below zero, so it would form until it had pushed the Fermi level back."]}, "run_times": {"this_property": ["Our DFT code, r²SCAN single point (10 atoms, 108 k-points): 9 s on 4 vCPUs (AMD EPYC).", "Our DFT code, HSE06 single point with band energies (10 atoms, 108 k-points, bands at 4 k-points): 41 s on 16 vCPUs (AMD EPYC).", "Our DFT code, r²SCAN single point with band energies (10 atoms, 196 k-points, bands at 4 k-points): 10 s on 4 vCPUs (AMD EPYC).", "Our DFT code, r²SCAN DFPT Γ-point phonons, permittivity and Born charges with their ground state (10 atoms, 5×5×5 k-mesh, further k-points of its own for the field's response): 23 s on 16 vCPUs (AMD EPYC).", "pydefect, finite-size charge corrections, 10 runs: 2 to 3 s each on 4 vCPUs (Intel Xeon), summing to 22 s.", "Its runs, timed or not, include those on the perfect crystal, and any on an element, but not those behind its hull of competing phases."]}}